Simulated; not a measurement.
{"formula": "BaAgAlF6", "space_group": "P312", "property": "Seebeck coefficient against doping and temperature", "of": {"carriers": "electrons"}, "method": {"name": "Boltzmann equation at a constant relaxation time, on r²SCAN's bands with spin–orbit coupling", "program": "The DFT code and BoltzTraP2 26.3.1", "known_error": "In our only tests with gaps over 1 eV in r²SCAN, on three oxides and TiCoSb, whose gaps reach 2.2 eV, it fell short of all 14 measured coefficients, typically by a third."}, "notes": ["BoltzTraP2 interpolated the bands from 65 k-points that symmetry leaves distinct, and misses further points near the edges by about 1 meV.", "Each mass is that of one parabolic band with as many electrons and the same conductivity or Seebeck coefficient.", "The values without an axis are for grains of all orientations side by side.", "While one sign of carrier conducts, the coefficient depends on how the relaxation time changes with energy, and not on its length. The second set of values has scattering in proportion to the density of states, which in doped crystals missed measurements by more, nearly always falling short, and sometimes had the wrong sign.", "The highest power factor is sought among the dopings of 10¹⁷ to 10²¹ per cm³ that give the coefficient the carriers' own sign, and leave the Fermi level within 0.5 eV of the gap.", "Doping only moves the Fermi level in the static crystal's bands, which is crude at 10²¹ per cm³. Phonon drag and polarons are left out, and whether the crystal can be so doped or so heated isn't calculated.", "The remaining notes are on the crystal's structure and ground state.", "r²SCAN puts Cu's and Ag's filled d levels too high, so such a compound's gap is typically 1 to 2 eV too narrow, and can close."], "caution": "Some of these results are doubtful; see the notes after them.", "structure": {"cell": {"a": 5.731, "c": 5.139}, "sites": [["Ag", "1a", 0, 0, 0], ["Ba", "1d", "1/3", "2/3", 0.5], ["Al", "1e", "2/3", "1/3", 0], ["F", "6l", 0.4097, 0.0717, 0.7964]], "relaxed_in": "r²SCAN", "starting_structure": "a calculated one from the Alexandria database"}, "values": {"net_doping_per_cm3": [1e+18, 1e+19, 1e+20, 1e+21], "seebeck_coefficient_microvolt_per_K": {"300 K": [-432, -240, -84, null], "600 K": [-523, -326, -146, null], "900 K": [-576, -379, -191, null]}, "seebeck_coefficient_with_scattering_by_density_of_states_microvolt_per_K": {"300 K": [-383, -195, -56, null], "600 K": [-474, -279, -107, null], "900 K": [-526, -329, -146, null]}, "seebeck_coefficient_by_axis_microvolt_per_K": {"a": {"300 K": [-432, -240, -84, null], "600 K": [-523, -326, -146, null], "900 K": [-576, -379, -191, null]}, "c": {"300 K": [-433, -240, -84, null], "600 K": [-523, -327, -146, null], "900 K": [-577, -379, -192, null]}}, "conductivity_over_relaxation_time_1e18_per_ohm_m_s": {"300 K": [0.045, 0.44, 4.3, null], "600 K": [0.043, 0.43, 4.2, null], "900 K": [0.042, 0.42, 4.1, null]}, "conductivity_over_relaxation_time_by_axis_1e18_per_ohm_m_s": {"a": {"300 K": [0.047, 0.47, 4.5, null], "600 K": [0.045, 0.45, 4.4, null], "900 K": [0.044, 0.44, 4.3, null]}, "c": {"300 K": [0.04, 0.4, 3.9, null], "600 K": [0.039, 0.39, 3.8, null], "900 K": [0.038, 0.38, 3.7, null]}}, "fermi_level_above_the_conduction_band_bottom_eV": {"300 K": [-0.06, 0.0, 0.12, null], "600 K": [-0.19, -0.06, 0.1, null], "900 K": [-0.33, -0.14, 0.07, null]}, "conductivity_mass_in_electron_masses": {"300 K": [0.63, 0.63, 0.65, null], "600 K": [0.65, 0.65, 0.67, null], "900 K": [0.67, 0.67, 0.68, null]}, "seebeck_mass_in_electron_masses": {"300 K": [0.62, 0.62, 0.63, null], "600 K": [0.63, 0.63, 0.63, null], "900 K": [0.63, 0.63, 0.64, null]}, "highest_power_factor_over_relaxation_time_1e10_W_per_m_K2_s": {"300 K": 3.3, "600 K": 9.1, "900 K": 16}, "doping_at_that_power_factor_per_cm3": {"300 K": 4e+19, "600 K": 1e+20, "900 K": 2e+20}, "seebeck_coefficient_at_that_power_factor_microvolt_per_K": {"300 K": -129, "600 K": -136, "900 K": -137}, "gap_of_these_bands_eV": 3.44}, "ground_state": {"method": "r²SCAN", "program": "dft", "energy_above_hull_meV_per_atom": 62, "magnetic_order": "none"}, "notes_on_the_results": {"notes": ["The bands have a gap of 3.44 eV, against a gap of 3.55 eV without spin–orbit coupling.", "Within 0.3 eV of their bottom, the conduction bands have minima at Γ (one valley).", "A null Seebeck coefficient at one doping is where the Fermi level would lie over 0.5 eV beyond the gap, which wasn't calculated."]}, "run_times": {"this_property": ["r²SCAN+SOC single point with band energies, 2 runs (9 atoms, 80 k-points): 11 s (bands at 50 k-points) and 17 s (bands at 44 k-points) on 16 vCPUs.", "r²SCAN+SOC single point with band energies (9 atoms, 80 k-points, bands at 3 k-points): 19 s on 4 vCPUs (Intel Xeon).", "BoltzTraP2, band interpolation and Boltzmann transport (9 atoms, 12 bands, 65 irreducible k-points): 7 s on 4 vCPUs (Intel Xeon).", "BoltzTraP2, band interpolation and search for valleys (9 atoms, 12 bands, 65 irreducible k-points): 3 s on 4 vCPUs (Intel Xeon).", "Together these used 9.4 vCPU-minutes."]}}